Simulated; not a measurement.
{"formula": "Mg2CdO3", "space_group": "P-3m1", "property": "point defect", "of": {"defect": "Al on Mg's site"}, "method": {"name": "r²SCAN supercell at one k-point, searched from several starting structures in PBEsol, corrected for its size, and set against HSE06's band edges", "program": "VASP 6.6.1, with our DFT code for the band edges and the permittivity, and pydefect 0.10.1 for the correction"}, "notes": ["Charges from +1 to −1 were calculated, in a supercell of 72 atoms whose images lie 9.9 Å apart. There, at one mean-value k-point, away from Γ, VASP relaxed ten defect structures with PBEsol, and then, with r²SCAN, the best at each charge that the defect held. A relaxation stops, often at its first step in the second functional, once it is predicted to gain under 4 meV more in the first or 8 meV in the second, and that gain is counted. One that runs out of steps may have up to 50 meV left. The size correction (after Kumagai and Oba) uses a static permittivity of 12.3 to 13.3 by axis.", "The remaining notes are on the crystal's structure and ground state.", "The gap in r²SCAN is typically 20 to 30% too narrow, by our tests."], "caution": "Some of these results are doubtful; see the notes after them.", "structure": {"cell": {"a": 3.08, "c": 7.702}, "sites": [["Mg", "2d", "1/3", "2/3", 0.344], ["Cd", "1a", 0, 0, 0], ["O", "1b", 0, 0, 0.5], ["O", "2d", "1/3", "2/3", 0.8055]], "relaxed_in": "r²SCAN", "starting_structure": "a calculated one from the Open Quantum Materials Database"}, "values": {"host_band_gap_eV": 3.65, "stable_charges": [1, 0], "further_charges_may_be_stable": true, "transition_levels": [{"charges": "+1/0", "above_valence_band_eV": 3.62, "below_conduction_band_eV": 0.03, "kind": "shallow donor"}], "formation_energy_with_fermi_level_at_valence_band_top_eV": {"+1": -2.22, "0": 1.4}, "formation_energy_with_fermi_level_in_mid_gap_eV": -0.4, "growth_for_these_energies": {"favours_the_defect": "most", "chemical_potentials_from_elements_at_0_K_eV": {"Al": -4.65, "Mg": -3.43}, "in_equilibrium_with": ["the phases into which the crystal would decompose, in its place", "elemental Cd", "solid CdO from the Materials Project", "solid MgO from the Materials Project", "solid MgAl₂O₄ from the Materials Project"]}}, "ground_state": {"method": "r²SCAN", "program": "our DFT code", "energy_above_hull_meV_per_atom": 53, "magnetic_order": "none"}, "notes_on_the_results": {"notes": ["Aligned by the mean electrostatic potential, HSE06's valence-band top lies 0.80 eV below r²SCAN's, and its conduction-band bottom 0.13 eV above r²SCAN's, whose gap is 2.72 eV with the supercell's settings. Unless it is said below, a deep level stays put while those edges move, so its depth changes by that edge's shift.", "The level (+1/0) is shallow: no deeper state of its electron was found by a search that began in PBEsol, and a hydrogen-like model with a calculated band mass of 0.33 free-electron masses binds it by roughly 0.026 eV.", "At a charge of +1, it has 6 O at 1.96 to 2.00 Å, where Mg had 6 O at 2.12 to 2.15 Å.", "These energies put the crystal 53 meV per atom above its competing phases of other formulas, so it is taken as level with them, which narrows the chemical potentials' range or fixes them.", "At a charge of −1 the extra electrons spread widely from each of the search's usual starting structures that settled in PBEsol, whose conduction band lies too low. So four distorted starting structures were relaxed again at a k-point where that band lies 0.57 eV higher. None gave a settled structure with those electrons localised in the gap. A DX centre isn't ruled out.", "O₂ is taken as no richer than at 1000 K and 1 bar, and all else is at 0 K. With the Fermi level less than 2.22 eV above the valence-band top its energy is below zero, so it would form until it had pushed the Fermi level back. No growth is in equilibrium with so unstable a crystal. Its own atoms' chemical potentials are on average 0.05 eV higher than those that are used, and one element's may be many times that, which would shift the formation energies, but not the levels.", "Only the nearest neighbours are listed, so longer bonds may be left out. HSE06 often makes so wide a gap too narrow, by a few tenths of an eV or, in the widest, by over 2 eV, so levels may lie further from one edge or both than is given, and one just inside the true gap may be missed. The edges' error also passes into the formation energies of charged states, and of those with a shallow or localised carrier."], "on_the_method": {"known_error": "Twenty donors' levels were 0.15 eV from measured ones on average, but the seven deeper than 0.1 eV were 0.4 off and the worst 1.4; formation energies were 0.5 eV off for Schottky and Frenkel pairs, nearly all in halides, and a like calculation of neutral oxygen vacancies was 0.8 eV off."}}, "run_times": {"this_property": ["Our DFT code, r²SCAN single point (6 atoms, 144 k-points): 4 s on 4 vCPUs (Intel Xeon 6975P-C).", "Our DFT code, HSE06 single point with band energies (6 atoms, 144 k-points, bands at 3 k-points): 22 s on 16 vCPUs (Intel Xeon).", "Our DFT code, r²SCAN single point with band energies (6 atoms, 400 k-points, bands at 4 k-points): 8 s on 4 vCPUs (Intel Xeon).", "Our DFT code, r²SCAN DFPT Γ-point phonons, permittivity and Born charges with their ground state (6 atoms, 243 k-points, further k-points of its own for the field's response): 14 s on 16 vCPUs (AMD EPYC).", "pydefect, finite-size charge corrections, 9 runs: 2 to 3 s each on 4 vCPUs, summing to 19 s.", "Its runs, timed or not, include those on the perfect crystal, and any on an element, but not those behind its hull of competing phases."]}}